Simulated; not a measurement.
{"formula": "Ca3Fe2Re2O12", "space_group": "P1", "property": "relaxed structure and formation energy", "method": {"name": "r²SCAN+U (U = 2.5 eV on Fe)", "program": "dft", "known_error": "On oxides and halides with a U in our tests, it missed measured formation enthalpies by 0.03 eV per atom and volumes by 1% on average. Its competing phases and elements may have used any of our builds. Put on one zero, their energies agreed within 0.13 meV per atom in nine of ten, but about one magnetic run in fifty ended in another state."}, "notes": ["A learned potential took the relaxation's first steps, and DFT finished it. No distortion of lower symmetry was looked for, except any that an order of spins or orbitals brings, so the crystal may be unstable against one.", "The values with spin–orbit coupling rest on a further run, with no atom moved and the spins started along c. All the others leave it out.", "The hull is built from a list of measured and predicted phases of these elements, in the same method. Most of those were relaxed by a learned potential and then loosely by DFT, which in a few left the potential's cell as it was.", "The energies of the metals with a U, and of O₂, F₂ and Cl₂, each have a shift that is fitted to measured formation enthalpies.", "A label such as Ca1 counts that element's sites, in the structure's order.", "The formation energy is relative to fcc Ca, Fe's fitted energy, hcp Re and O₂'s fitted energy.", "Our list of phases has no other structure of this formula, so none was compared.", "Its gap is called direct or indirect in the zone of the magnetic cell, which is twice as large as the crystal's primitive cell and folds its bands.", "In our tests on oxides, the gap in r²SCAN with a U missed measured ones by 0.5 eV on average, and was about as often too wide as too narrow.", "With spin–orbit coupling a gap in r²SCAN+U is usually too narrow, so it needn't be nearer the real one than the gap without.", "r²SCAN+U can choose the wrong magnetic order, or give one to a crystal that really has none."], "caution": "Some of these results are doubtful; see the notes after them.", "values": {"formation_energy_eV_per_atom": -2.345, "energy_above_hull_meV_per_atom": 29, "band_gap_eV": 0.65, "gap_is_direct": false, "least_direct_gap_eV": 0.75, "density_g_per_cm3": 5.83, "volume_Å3_per_atom": 11.94, "magnetic_order": "antiferromagnetic", "kind_of_order_is_decided_in_this_method": true, "net_moment_μB_per_formula_unit": 0.0, "formation_energy_with_spin_orbit_eV_per_atom": -2.338, "band_gap_with_spin_orbit_eV": 0.54, "dimensions_of_bonding": 3, "is_polar": true, "nearest_neighbours_Å": {"Re–O": 1.81, "Fe–O": 2.0, "Ca–O": 2.31}, "neighbours": {"Ca1 and Ca3": "8 O at 2.31 to 2.69 Å [1 more O at 3.09 to 3.12 Å]", "Ca2": "8 O at 2.33 to 2.70 Å [2 more O at 3.11 to 3.16 Å]", "Fe1 and Fe2": "6 O at 2.00 to 2.13 Å [FeO₆ octahedron, angles 84 to 98°]", "Re1 and Re2": "6 O at 1.81 to 1.95 Å [ReO₆ octahedron, angles 85 to 97°]", "O1, O2, O3, O5, O8 and O9": "1 Re at 1.84 to 1.95 Å, 1 Fe at 2.00 to 2.12 Å and 2 Ca at 2.31 to 2.69 Å", "O4": "1 Re at 1.84 Å, 1 Fe at 2.12 Å (Re–O–Fe 158°) and 2 Ca at 2.63 and 2.64 Å", "O6": "1 Re at 1.94 Å, 1 Fe at 2.11 Å and 2 Ca at 2.33 and 2.36 Å", "O7 and O12": "1 Re at 1.81 to 1.83 Å, 1 Fe at 2.05 Å (Re–O–Fe 153 to 154°) and 1 Ca at 2.33 to 2.40 Å", "O10 and O11": "1 Re at 1.91 to 1.95 Å, 1 Fe at 2.07 to 2.13 Å (Re–O–Fe 152 to 153°) and 3 Ca at 2.36 to 2.70 Å"}, "shortest_distances_of_other_pairs_Å": {"Ca–Fe": 3.06, "Ca–Re": 3.12, "Ca–Ca": 3.7, "Fe–Re": 3.76}, "lowest_mixture_of_other_formulas": [{"formula": "Ca2FeReO6", "space_group": "P2_1/c", "share_of_atoms": 0.526, "formation_energy_eV_per_atom": -2.487, "structure_is_from": "the Materials Project"}, {"formula": "CaRe2O8", "space_group": "P-3m1", "share_of_atoms": 0.217, "formation_energy_eV_per_atom": -2.27, "structure_is_by_analogy": true}, {"formula": "Fe2O3", "space_group": "R-3c", "share_of_atoms": 0.132, "formation_energy_eV_per_atom": -1.703, "structure_is_from": "the Materials Project"}, {"formula": "Ca5Re2O12", "space_group": "R-3c", "share_of_atoms": 0.125, "formation_energy_eV_per_atom": -2.786, "structure_is_from": "the Materials Project"}], "energy_above_that_mixture_meV_per_atom": 29}, "structure": {"cell": {"a": 5.359, "b": 5.487, "c": 7.716, "alpha": 90.3, "beta": 90.22, "gamma": 89.65}, "sites": [["Ca", "1a", 0, 0, 0], ["Ca", "1a", 0.0168, 0.1062, 0.5056], ["Ca", "1a", 0.5246, 0.4927, 0.0032], ["Fe", "1a", 0.0106, 0.5503, 0.7468], ["Fe", "1a", 0.5156, 0.0365, 0.2551], ["Re", "1a", 0.0179, 0.5549, 0.258], ["Re", "1a", 0.5048, 0.0424, 0.7442], ["O", "1a", 0.1013, 0.5724, 0.013], ["O", "1a", 0.1836, 0.8486, 0.2885], ["O", "1a", 0.2111, 0.8614, 0.7162], ["O", "1a", 0.2907, 0.3538, 0.2848], ["O", "1a", 0.315, 0.3198, 0.7102], ["O", "1a", 0.428, 0.0743, 0.9892], ["O", "1a", 0.5913, 0.0197, 0.5158], ["O", "1a", 0.6973, 0.7728, 0.8056], ["O", "1a", 0.732, 0.7502, 0.195], ["O", "1a", 0.7956, 0.2444, 0.7912], ["O", "1a", 0.818, 0.2761, 0.207], ["O", "1a", 0.9359, 0.5367, 0.4855]], "relaxed_in": "r²SCAN+U (U = 2.5 eV on Fe)", "before_relaxation": {"source": "a calculated one from the Materials Project", "space_group": "P1", "cell": {"a": 5.379, "b": 5.537, "c": 7.724, "alpha": 89.98, "beta": 89.99, "gamma": 89.55}, "sites": [["Ca", "1a", 0, 0, 0], ["Ca", "1a", 0.0208, 0.1042, 0.5031], ["Ca", "1a", 0.5255, 0.4936, 0.0035], ["Fe", "1a", 0.0133, 0.5517, 0.7467], ["Fe", "1a", 0.51, 0.0405, 0.2547], ["Re", "1a", 0.0141, 0.5537, 0.2595], ["Re", "1a", 0.5075, 0.0435, 0.7429], ["O", "1a", 0.0991, 0.5727, 0.0068], ["O", "1a", 0.1965, 0.8469, 0.2886], ["O", "1a", 0.2137, 0.8564, 0.7153], ["O", "1a", 0.2912, 0.3469, 0.2872], ["O", "1a", 0.3073, 0.3253, 0.7104], ["O", "1a", 0.4291, 0.0733, 0.9951], ["O", "1a", 0.5918, 0.0267, 0.5082], ["O", "1a", 0.7093, 0.7692, 0.8031], ["O", "1a", 0.7292, 0.7533, 0.1998], ["O", "1a", 0.7985, 0.2483, 0.7902], ["O", "1a", 0.812, 0.2667, 0.207], ["O", "1a", 0.9347, 0.535, 0.4924]]}}, "notes_on_the_results": {"notes": ["Through its 8 O, Ca1 shares faces with 1 Fe and 1 Re, edges with 4 Ca, 2 Fe and 2 Re, and corners with 2 Ca, 1 Fe and 1 Re. Through its 8 O, Ca2 shares faces with 1 Fe and 1 Re, edges with 2 Ca, 2 Fe and 2 Re, and corners with 4 Ca, 1 Fe and 1 Re. Through its 8 O, Ca3 shares faces with 1 Fe and 1 Re, edges with 2 Ca, 2 Fe and 2 Re, and corners with 6 Ca, 1 Fe and 1 Re. Through its 6 O, Fe1 shares faces with 2 Ca, edges with 2 Ca, and corners with 2 Ca and 6 Re. Through its 6 O, Fe2 shares a face with 1 Ca, edges with 4 Ca, and corners with 1 Ca and 6 Re. Through its 6 O, Re1 shares faces with 2 Ca, edges with 2 Ca, and corners with 2 Ca and 6 Fe. Through its 6 O, Re2 shares a face with 1 Ca, edges with 4 Ca, and corners with 1 Ca and 6 Fe.", "Occupations of the d shells' natural orbitals, out of 1 for each spin, with U = 2.5 eV on Fe: Fe1, majority 1.00 × 2, 0.99, 0.98 × 2 and minority 0.84, 0.14, 0.11, 0.05 × 2; Fe2, majority 1.00 × 2, 0.99, 0.98 × 2 and minority 0.83, 0.14, 0.10, 0.05 × 2.", "The electrons with a U may settle in several states, and this is the lowest that a search found in this cell.", "Its band edges weren't searched for again with spin–orbit coupling, so its gap with that may be too wide."]}, "run_times": {"relaxation_and_ground_state": ["The learned potential PET-OMat, first guess at the structure, which DFT may not use (19 atoms): 8 s on 4 vCPUs (Intel Xeon).", "r²SCAN+U single point, 18 runs: from 22 s (38 atoms, 12 k-points, spin-polarised, light settings) to 11 min (19 atoms, 192 k-points, spin-polarised) on 4 vCPUs, summing to 43 min.", "r²SCAN+U single point, 2 runs (19 atoms, spin-polarised): 5 s (180 k-points) and 6 s (192 k-points) on one H100 GPU.", "r²SCAN+U single point, 7 runs (38 atoms, spin-polarised): from 28 s (30 k-points, light settings) to 68 s (96 k-points) on 16 vCPUs (AMD EPYC), summing to 5.1 min.", "r²SCAN+U search for the lowest filling of the orbitals, 2 runs (spin-polarised, light settings): 69 s (38 atoms, 8 k-points) and 6.0 min (19 atoms, 12 k-points) on 4 vCPUs (Intel Xeon).", "r²SCAN+U relaxation (19 atoms, 90 k-points, spin-polarised, 7 steps): 8 s on one H100 GPU.", "r²SCAN+U single point with band energies, 3 runs (38 atoms, spin-polarised): from 40 s (30 k-points, bands at 14 k-points) to 4.8 min (96 k-points, bands at 175 k-points) on 16 vCPUs (AMD EPYC), summing to 7.2 min.", "r²SCAN+U+SOC single point with band energies (38 atoms, 30 k-points, bands at 14 k-points): 78 s on 16 vCPUs (AMD EPYC).", "Together these used 7.0 vCPU-hours and 19 s of an H100."]}}